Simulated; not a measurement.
{"formula": "Ni2Mn3Sb(PO4)6", "space_group": "P1", "property": "orbital make-up of the electronic states", "method": {"name": "r²SCAN+U (U = 2.4 eV on Ni and 1.7 eV on Mn), with Löwdin's projections of the states", "program": "our DFT code", "known_error": "In our tests on eleven compounds of Cr to Ni, VASP's U, which acts on other orbitals than our DFT code's, gave the d states 1 to 9 points more of the valence edge, in one made the lowest empty state another band's, and moved the d states' centre up by up to 0.4 eV and the anion's p down by up to 0.6 in the five where those were compared, while another choice of orbitals often changes a share by 10 to 60% of itself."}, "notes": ["Our DFT code projects the states on free atoms' orbitals, made orthogonal by Löwdin's method, and our own script averages over energy, so counts and shares are approximate.", "A shell's centre is the mean energy of the middle 80% of its filled states, over all its element's atoms, and its marks are the means around their 10% and 90% points. Its count includes its share of the bonds, so a formally empty shell has one too.", "Energies are from the valence-band top, and states are counted down to −12 eV, or −17 for Sb 5s. A shell may have gaps between its marks, so its centre is a mean and needn't be a level. Weight in a distant band can pull a mark far out, and the centre too.", "The U lowers the filled states of the shell that it acts on and raises the empty ones, so these figures depend on its size.", "The shares of the highest filled and the lowest empty state are means over any states that are degenerate with them. Those within 0.3 eV can differ, since a flatter band nearby can outweigh that state.", "The rest of the states lies in shells that aren't named, such as most elements' outer s, or in no orbital, as between the atoms. Most metals' empty p shells aren't projected on, so their neighbours' counts and shares take in part of that weight.", "These states are calculated without spin–orbit coupling, which would split Sb 5p.", "The remaining notes are on the crystal's structure and ground state.", "In our tests on oxides, the gap in r²SCAN with a U missed measured ones by 0.5 eV on average, and was about as often too wide as too narrow.", "r²SCAN+U can choose the wrong magnetic order, or give one to a crystal that really has none.", "With a U, an order of the d orbitals can distort a crystal far more than it really does."], "caution": "Some of these results are doubtful; see the notes after them.", "structure": {"cell": {"a": 8.34, "b": 8.443, "c": 8.522, "alpha": 60.37, "beta": 89.67, "gamma": 60.93}, "sites": [["Ni", "1a", 0, 0, 0], ["Ni", "1a", 0.4971, 0.0199, 0.4849], ["Mn", "1a", 0.3591, 0.7325, 0.6312], ["Mn", "1a", 0.6394, 0.3058, 0.3433], ["Mn", "1a", 0.8469, 0.7385, 0.1235], ["Sb", "1a", 0.1399, 0.3042, 0.8425], ["P", "1a", 0.0354, 0.2365, 0.2355], ["P", "1a", 0.2568, 0.5213, 0.441], ["P", "1a", 0.4469, 0.8169, 0.9333], ["P", "1a", 0.5499, 0.2183, 0.0387], ["P", "1a", 0.7443, 0.5294, 0.5218], ["P", "1a", 0.9534, 0.8161, 0.735], ["O", "1a", 0.0048, 0.5817, 0.8111], ["O", "1a", 0.048, 0.1972, 0.068], ["O", "1a", 0.1008, 0.7009, 0.2501], ["O", "1a", 0.1091, 0.8426, 0.6608], ["O", "1a", 0.1873, 0.396, 0.599], ["O", "1a", 0.2353, 0.075, 0.3788], ["O", "1a", 0.2385, 0.0015, 0.9167], ["O", "1a", 0.3282, 0.6223, 0.4996], ["O", "1a", 0.3842, 0.1916, 0.0014], ["O", "1a", 0.4171, 0.3329, 0.4301], ["O", "1a", 0.4241, 0.8599, 0.7323], ["O", "1a", 0.4752, 0.6072, 0.0879], ["O", "1a", 0.5171, 0.43, 0.8844], ["O", "1a", 0.5602, 0.1801, 0.2363], ["O", "1a", 0.5838, 0.7085, 0.5419], ["O", "1a", 0.5916, 0.8643, 0.9599], ["O", "1a", 0.6881, 0.4015, 0.4883], ["O", "1a", 0.7454, 0.0328, 0.055], ["O", "1a", 0.7554, 0.9696, 0.5891], ["O", "1a", 0.8191, 0.6413, 0.3738], ["O", "1a", 0.881, 0.1975, 0.301], ["O", "1a", 0.904, 0.3483, 0.7245], ["O", "1a", 0.9477, 0.8447, 0.9014], ["O", "1a", 0.9784, 0.4671, 0.1576]], "relaxed_in": "r²SCAN+U (U = 2.4 eV on Ni and 1.7 eV on Mn)", "starting_structure": "a calculated one from the Materials Project"}, "values": {"filled_shells": {"Ni 3d": {"electrons_per_atom": 8.2, "centre_eV": -3.94, "lower_mark_eV": -6.4, "upper_mark_eV": -2.5}, "Mn 3d": {"electrons_per_atom": 4.8, "centre_eV": -3.89, "lower_mark_eV": -6.9, "upper_mark_eV": -1.0}, "Sb 5s": {"electrons_per_atom": 0.7, "centre_eV": -11.44, "lower_mark_eV": -12.3, "upper_mark_eV": -5.7}, "Sb 5p": {"electrons_per_atom": 1.1, "centre_eV": -8.17, "lower_mark_eV": -10.3, "upper_mark_eV": -4.3}, "P 3p": {"electrons_per_atom": 1.0, "centre_eV": -6.19, "lower_mark_eV": -8.2, "upper_mark_eV": -3.1}, "O 2p": {"electrons_per_atom": 5.0, "centre_eV": -4.04, "lower_mark_eV": -7.9, "upper_mark_eV": -1.5}}, "shares_within_0.3_eV_of_the_valence_band_top_percent": {"O 2p": 50, "Mn 3d": 43, "P 3p": 1, "the rest": 6}, "shares_within_0.3_eV_of_the_conduction_band_bottom_percent": {"Mn 3d": 59, "O 2p": 28, "P 3p": 2, "the rest": 10}, "shares_of_the_highest_filled_state_percent": {"O 2p": 52, "Mn 3d": 41, "P 3p": 1, "the rest": 6}, "shares_of_the_lowest_empty_state_percent": {"Mn 3d": 56, "O 2p": 25, "Sb 5s": 4, "P 3p": 3, "Ni 3d": 1, "the rest": 12}, "other_spins_edge_below_the_valence_band_top_eV": 0.36, "other_spins_edge_above_the_conduction_band_bottom_eV": 0.03, "top_and_bottom_have_opposite_spins": true}, "ground_state": {"method": "r²SCAN+U", "program": "our DFT code", "energy_above_hull_meV_per_atom": 55, "magnetic_order": "ferrimagnetic", "kind_of_order_is_decided_in_this_method": false}, "notes_on_the_results": {"notes": ["What a shell has below the lowest energy that is counted, as in the 2s bands of N, O and F, is left out, so its count can be short. That limit may run through a band here, so the marks and centres of Sb 5p may depend on it.", "The remaining notes are on the crystal's structure and ground state.", "The crystal's relaxation began in space group R3 with 36 atoms in the primitive cell, and didn't keep that symmetry.", "The magnetic order is undecided, since the lowest states are too close to rank with confidence.", "The gap depends on the order: in r²SCAN+U and on the same k-points, another state, with opposed spins and no net moment, has a gap that is 0.23 eV wider.", "The electrons with a U may settle in several states, and this is the lowest that a search found in this cell."]}, "run_times": {"this_property": ["Our DFT code, r²SCAN+U single point with density of states (36 atoms, 4×4×4 k-mesh, 576-point k-mesh for the density of states, spin-polarised): 14 min on 16 vCPUs (AMD EPYC)."]}}